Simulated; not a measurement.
{"formula": "Cs4Co3F10", "space_group": "P-1", "property": "magnetic ordering temperature, exchange couplings and magnons", "method": {"name": "r²SCAN+U (U = 2.3 eV on Co) fit to collinear orders' energies, with a classical Monte Carlo", "program": "The DFT code and UppASD 6.0.2", "known_error": "On oxides and fluorides with a U it was mostly too low, and came within a quarter of the measured ordering temperature for 7 of 9 in our first test but only 1 of 11 in a second, where it gave 0.1 to 2 times the measured one, and it was far too high for a ferromagnetic iodide."}, "notes": ["These values belong to the calculated collinear order, which may well not be the real one, and another order would have others.", "The couplings are from the energies of collinear orders, with the relaxed crystal held. 13 runs were made, in cells of up to 68 atoms. The k-meshes have 12 to 18 points.", "The model leaves out anisotropy, which can hold a collinear order against a small gain.", "The Curie–Weiss temperature is much rougher than an ordering temperature, and can have the wrong sign where couplings compete.", "A coupling's neighbours are the number of such pairs that an atom of its first site has, on average.", "With the same couplings, quantum spins S would have mean-field and Curie–Weiss temperatures (S + 1)/S times as large as these classical ones.", "With a U the couplings and magnons may still be too strong. Classical spins order too low, which can hide that in the temperature.", "An element's sites are numbered as they come in the structure.", "The remaining notes are on the crystal's structure and ground state.", "The crystal's structure is within 0.1 Å of space group Cmce.", "In our tests on five chlorides and bromides, the gap in r²SCAN with a U was up to 1.5 eV too narrow. We have tested no fluoride, whose gap may be several eV too narrow.", "r²SCAN+U can choose the wrong magnetic order, or give one to a crystal that really has none.", "With a U, an order of the d orbitals can distort a crystal far more than it really does."], "caution": "Some of these results are doubtful; see the notes after them.", "values": {"mean_field_temperature_K": 67, "curie_weiss_temperature_K": -23, "model_keeps_the_order": false, "magnon_bandwidth_meV": null, "mean_spins_with_what_they_induce_μB": {"Co1": 3.0, "Co2": 3.0, "Co3": 3.0, "Co4": 3.0}, "chief_couplings": [{"pair": "Co1–Co3", "distance_Å": 2.76, "neighbours": 2, "spins": "parallel", "J_meV": 1.1}, {"pair": "Co2–Co4", "distance_Å": 2.78, "neighbours": 2, "spins": "parallel", "J_meV": 5.2}, {"pair": "Co3–Co4", "distance_Å": 4.08, "neighbours": 1, "spins": "opposed", "J_meV": -8.2}, {"pair": "Co3–Co4", "distance_Å": 4.08, "neighbours": 1, "spins": "opposed", "J_meV": -7.1}, {"pair": "Co3–Co3", "distance_Å": 5.53, "neighbours": 1, "spins": "parallel", "J_meV": 0.17}, {"pair": "Co3–Co3", "distance_Å": 6.47, "neighbours": 1, "spins": "parallel", "J_meV": -0.16}, {"pair": "Co1–Co4", "distance_Å": 5.97, "neighbours": 2, "spins": "opposed", "J_meV": 0.02}]}, "structure": {"cell": {"a": 6.204, "b": 7.9, "c": 13.872, "alpha": 90.07, "beta": 90.06, "gamma": 113.01}, "sites": [["Cs", "2i", 0.0432, 0.0869, 0.3614], ["Cs", "2i", 0.2417, 0.4882, 0.1096], ["Cs", "2i", 0.2551, 0.5107, 0.6094], ["Cs", "2i", 0.4567, 0.9122, 0.8602], ["Co", "1a", 0, 0, 0], ["Co", "1f", 0.5, 0, 0.5], ["Co", "2i", 0.1226, 0.2406, 0.8459], ["Co", "2i", 0.3786, 0.7579, 0.3451], ["F", "2i", 0.0221, 0.0492, 0.1456], ["F", "2i", 0.115, 0.8001, 0.0377], ["F", "2i", 0.1334, 0.7702, 0.2507], ["F", "2i", 0.1848, 0.8019, 0.4625], ["F", "2i", 0.2449, 0.4902, 0.3549], ["F", "2i", 0.2525, 0.5092, 0.8542], ["F", "2i", 0.3148, 0.1982, 0.9622], ["F", "2i", 0.3622, 0.2311, 0.7479], ["F", "2i", 0.3838, 0.1988, 0.5373], ["F", "2i", 0.4759, 0.9515, 0.6459]], "relaxed_in": "r²SCAN+U (U = 2.3 eV on Co)", "starting_structure": "a measured one from the Crystallography Open Database"}, "ground_state": {"method": "r²SCAN+U", "program": "dft", "energy_above_hull_meV_per_atom": 0, "magnetic_order": "ferrimagnetic"}, "notes_on_the_results": {"notes": ["They are fitted to E = −Σ J e·e over pairs of unit vectors, so a positive J favours parallel spins. There are 8 couplings, out to 6.5 Å, which take in those of longer bonds. Of the couplings, 1 is too small to tell from none, and taken as none. The fit has no separate term for 7 bonds within that reach, the shortest at 5.97 Å, so their couplings are either missing or taken in by others. The fit misses the energies by 0.01 meV per spin, where those energies span 14 meV per spin.", "All of one atom's couplings add up to: Co1 +2.12, Co2 +10.4, Co3 +16.4, Co4 +20.5 meV. In such a sum each counts as positive where it favours this order. In the model, parallel spins lie 10 meV per spin above this order, with the structure held.", "Cooled in UppASD, the model ends in another collinear order, 0.05 meV per spin below this order. That gain is 0.7% of the cooled state's energy. In that state the Co3–Co3 pairs at 6.47 Å that are parallel in this order have a mean cosine of −1.00.", "In a classical Monte Carlo (UppASD) the cooled state orders at 17 K, against 67 K in mean field. That state isn't the collinear order that was calculated, but is nearly level with it and has no net moment either, so its temperatures are taken for the crystal's. In one direction its order has next to no stiffness, since its layers or chains are hardly coupled or since couplings cancel, and a lone layer or chain of such spins never quite orders. So the Monte Carlo's figure is only an estimate: the temperature at which the order spreads across the finite sample that was simulated, or across one of its layers. Whether and where the real crystal orders would depend on its anisotropy and on quantum fluctuations, which are left out.", "The remaining notes are on the crystal's structure and ground state.", "The crystal's relaxation began in space group Cmce with 34 atoms in the primitive cell, and didn't keep that symmetry.", "Its opposed Co moments are equal, as in an antiferromagnet, and it counts as ferrimagnetic only because no symmetry relates their sites."]}, "run_times": {"this_property": ["r²SCAN+U single point, 13 runs (spin-polarised): from 17 s (34 atoms, 18 k-points) to 45 s (68 atoms, 12 k-points) on 16 vCPUs (AMD EPYC), summing to 6.9 min.", "UppASD, classical Heisenberg Monte Carlo temperature scan with the model's ground state (6 spins and 12 couplings per cell, supercells of some thousands of spins): 41 s on 16 vCPUs (AMD EPYC).", "Together these used 2.0 vCPU-hours."]}}